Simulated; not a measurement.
{"formula": "InO", "space_group": "I4/mmm", "property": "point defect", "of": {"defect": "Cl on O's site"}, "method": {"name": "HSE06 supercell at one k-point, with the atoms held where r²SCAN left them after a search in PBEsol, and corrected for its size", "program": "VASP 6.6.1, with our DFT code for the band gap and the permittivities, and pydefect 0.10.1 for the correction", "known_error": "Twenty donors' levels were 0.13 eV from measured ones on average, but the eight deeper than 0.1 eV were 0.3 off and the worst 1.2."}, "notes": ["Charges from +1 to −1 were calculated, in a supercell of 48 atoms whose images lie 9.6 Å apart. There, at one mean-value k-point, away from Γ, VASP relaxed nine defect structures with PBEsol, and then, with r²SCAN, the best at each charge that the defect held. A relaxation stops, often at its first step in the second functional, once it is predicted to gain under 4 meV more in the first or 8 meV in the second, and that gain is counted. One that runs out of steps may have up to 50 meV left. The size correction (after Kumagai and Oba) uses a static permittivity of 9.4 to 11.8 by axis.", "A shallow level's depth isn't the hybrid's own, since the model takes its mass and permittivity from the study in r²SCAN.", "The remaining notes are on the crystal's structure and ground state.", "The gap of an oxide of Zn, Cd, In or tetravalent Sn in r²SCAN is often half the real one."], "caution": "Some of these results are doubtful; see the notes after them.", "structure": {"cell": {"a": 3.914, "c": 9.507}, "sites": [["In", "4e", 0, 0, 0.1458], ["O", "4d", 0, 0.5, 0.25]], "relaxed_in": "r²SCAN", "starting_structure": "a calculated one from the Alexandria database"}, "values": {"host_band_gap_eV": 1.64, "stable_charges": [1, 0], "transition_levels": [{"charges": "+1/0", "above_valence_band_eV": 1.61, "below_conduction_band_eV": 0.02, "kind": "shallow donor"}]}, "ground_state": {"method": "r²SCAN", "program": "our DFT code", "energy_above_hull_meV_per_atom": 0, "magnetic_order": "none"}, "notes_on_the_results": {"notes": ["VASP then ran HSE06 on three of the defect's structures and on the perfect cell, with the atoms held. Those are the states that were stable in r²SCAN or might become so, and the hybrid hasn't tested any other charge. The valence-band top is the perfect cell's highest level, moved by r²SCAN's step from its k-point to the true top, and the gap of 1.6 eV is HSE06's by our DFT code.", "As the Fermi level rises through the gap, the defect's charge goes from +1 to 0. (+1/0) is shallow: no deeper state of its electron was found, and a hydrogen-like model with a calculated band mass of 0.17 free-electron masses binds it by roughly 0.022 eV. No negative state was found to be stable in the gap (though the crossing (+1/−1) lies only 0.14 eV inside the conduction band).", "Counting from the valence-band top, the study from r²SCAN's energies, in the same gap, has (+1/0) shallow, about 0.022 eV from the conduction-band bottom by a hydrogen-like model.", "At a charge of +1, it has 9 In at 2.91 to 3.41 Å and 7 O at 2.96 to 3.49 Å, where O had 4 In at 2.19 Å and 2 O at 2.77 Å (of which 1 In is now 4.93 Å away), and lies 2.7 Å off the site.", "At a charge of +1 it has moved so far that it is really an interstitial beside a vacancy. Only the nearest neighbours are listed, so longer bonds may be left out."]}, "run_times": {"this_property": ["Our DFT code, r²SCAN single point (4 atoms, 128 k-points): 2 s on 4 vCPUs (AMD EPYC 9R45).", "Our DFT code, HSE06 single point with band energies (4 atoms, 243 k-points, bands at 1 k-point): 8 s on 16 vCPUs (AMD EPYC 9R45).", "Our DFT code, r²SCAN single point with band energies (4 atoms, 243 k-points, bands at 4 k-points): 3 s on 4 vCPUs (Intel Xeon 6975P-C).", "Our DFT code, r²SCAN DFPT Γ-point phonons, permittivity and Born charges with their ground state (4 atoms, 288 k-points, further k-points of its own for the field's response): 31 s on 4 vCPUs (Intel Xeon 6975P-C).", "pydefect, finite-size charge corrections, 10 runs: 2 to 4 s each on 4 vCPUs (AMD EPYC), summing to 32 s.", "Its runs, timed or not, include those on the perfect crystal, and the semilocal search for the defect's structures."]}}